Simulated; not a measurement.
{"formula": "CrMnIr6", "space_group": "P4/mmm", "property": "relaxed structure and formation energy", "method": {"name": "r²SCAN", "program": "dft", "known_error": "On magnetic metals in our tests, it missed measured formation enthalpies by 0.08 eV per atom and volumes by 2% on average. Its competing phases and elements may have used one too. Put on one zero, their energies agreed within 0.13 meV per atom in nine of ten, but about one magnetic run in fifty ended in another state."}, "notes": ["A learned potential took the relaxation's first steps, and DFT finished it. No distortion of lower symmetry was looked for, except any that an order of spins or orbitals brings, so the crystal may be unstable against one.", "The values with spin–orbit coupling rest on a further run, with no atom moved and the spins started along c. All the others leave it out.", "The hull is built from a list of measured and predicted phases of these elements, in the same method. Most of those were relaxed by a learned potential and then loosely by DFT, which in a few left the potential's cell as it was.", "In our tests the cohesive energies of 22 transition metals missed by 0.4 eV per atom on average, and a compound carries its elements' errors in proportion.", "The states at the Fermi level are averaged over about 0.1 eV.", "A label such as Ir1 counts that element's sites, in the structure's order.", "The formation energy is relative to antiferromagnetic bcc Cr, antiferromagnetic δ-Mn (lower in r²SCAN than its usual form) and fcc Ir.", "Our list of phases has no other structure of this formula, so none was compared.", "r²SCAN puts the magnetic metals Cr, Fe and Co too low in energy beside many of their compounds, so one that has been made can seem unstable, most of all where that element is among its competing phases. In our tests, the formation energies of CoSb, Co₂P, Zr₂Co, HfCo₂, FeGe, FeSi and Cr₃Si lay about 0.1 to 0.2 eV per atom above measured ones, but those of Pt's alloys with Cr or Fe (CrPt₃, FePt, FePt₃ and Fe₃Pt) lay about as far below.", "r²SCAN can give a metal moments that are too large, or that the real one lacks, and can choose the wrong order."], "structure": {"cell": {"a": 5.388, "c": 3.808}, "sites": [["Cr", "1a", 0, 0, 0], ["Mn", "1c", 0.5, 0.5, 0], ["Ir", "2f", 0, 0.5, 0], ["Ir", "4k", 0.2477, 0.2477, 0.5]], "relaxed_in": "r²SCAN", "before_relaxation": {"source": "a calculated one from the Alexandria database", "space_group": "P4/mmm", "cell": {"a": 5.413, "c": 3.819}, "sites": [["Cr", "1a", 0, 0, 0], ["Mn", "1c", 0.5, 0.5, 0], ["Ir", "2f", 0, 0.5, 0], ["Ir", "4k", 0.2482, 0.2482, 0.5]]}}, "values": {"formation_energy_eV_per_atom": -0.246, "energy_above_hull_meV_per_atom": 5, "cohesive_energy_eV_per_atom": 6.43, "band_gap_eV": 0.0, "states_at_fermi_level_per_eV_per_atom": 0.75, "unenhanced_sommerfeld_coefficient_mJ_per_K2_per_mol_of_atoms": 1.78, "density_g_per_cm3": 18.93, "volume_Å3_per_atom": 13.82, "magnetic_order": "ferromagnetic", "kind_of_order_is_decided_in_this_method": true, "net_moment_μB_per_formula_unit": 3.71, "formation_energy_with_spin_orbit_eV_per_atom": -0.25, "band_gap_with_spin_orbit_eV": 0.0, "states_at_fermi_level_with_spin_orbit_per_eV_per_atom": 0.76, "dimensions_of_bonding": 3, "is_polar": false, "nearest_neighbours_Å": {"Ir–Ir": 2.67, "Cr–Ir": 2.68, "Mn–Ir": 2.69}, "neighbours": {"Cr": "12 Ir (8 at 2.68 and 4 at 2.69 Å) [cuboctahedron]", "Mn": "12 Ir (4 at 2.69 and 8 at 2.71 Å) [cuboctahedron]", "Ir1": "8 Ir at 2.69 Å, 2 Cr at 2.69 Å and 2 Mn at 2.69 Å [cuboctahedron]", "Ir2": "8 Ir (2 at 2.67, 4 at 2.69 and 2 at 2.72 Å), 2 Cr at 2.68 Å and 2 Mn at 2.71 Å [cuboctahedron]"}, "shortest_distances_of_other_pairs_Å": {"Cr–Cr": 3.81, "Mn–Mn": 3.81, "Cr–Mn": 3.81}, "lowest_mixture_of_other_formulas": [{"formula": "CrIr3", "space_group": "Pm-3m", "share_of_atoms": 0.5, "formation_energy_eV_per_atom": -0.249, "structure_is_from": "the Materials Project"}, {"formula": "MnIr7", "space_group": "Fm-3m", "share_of_atoms": 0.333, "formation_energy_eV_per_atom": -0.144, "structure_is_from": "Alexandria"}, {"formula": "MnIr", "space_group": "P4/mmm", "share_of_atoms": 0.167, "formation_energy_eV_per_atom": -0.471, "structure_is_by_analogy": true}], "energy_above_that_mixture_meV_per_atom": 5}, "run_times": {"relaxation_and_ground_state": ["The learned potential PET-OMat, first guess at the structure, which DFT may not use (8 atoms): 7 s on 4 vCPUs (AMD EPYC).", "r²SCAN single point, 6 runs (spin-polarised): from 9 s (8 atoms, 72 k-points) to 26 s (16 atoms, 192 k-points, light settings) on 4 vCPUs (AMD EPYC), summing to 1.8 min.", "r²SCAN single point, 9 runs (spin-polarised): from 13 s (16 atoms, 192 k-points, light settings) to 2.5 min (32 atoms, 200 k-points) on 16 vCPUs (AMD EPYC), summing to 6.0 min.", "r²SCAN relaxation, 4 runs (spin-polarised): from 10 s (8 atoms, 350 k-points, 4 steps) to 2.3 min (32 atoms, 96 k-points, 5 steps) on 16 vCPUs (AMD EPYC), summing to 3.2 min.", "r²SCAN single point with band energies (8 atoms, 784 k-points, bands at 198 k-points, spin-polarised): 16 s on 16 vCPUs (AMD EPYC).", "r²SCAN single point with density of states (8 atoms, 250 k-points, 2,000-point k-mesh for the density of states, spin-polarised): 13 s on 16 vCPUs (AMD EPYC).", "r²SCAN+SOC single point with density of states (8 atoms, 250 k-points, 2,000-point k-mesh for the density of states): 87 s on 16 vCPUs (AMD EPYC).", "Together these used 3.1 vCPU-hours."]}}